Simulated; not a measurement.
{"formula": "In5Sn", "space_group": "R32", "property": "optical response and colour of a metal", "method": {"name": "r²SCAN", "program": "dft", "known_error": "In our tests on 21 metals, its reflectance near 633 nm missed the measured one by 4 percentage points in the median, but by 19 to 28 in copper, TiN and AuAl₂, and in an earlier test by 38 in VN."}, "notes": ["The spectrum is that of independent particles, without local fields or spin–orbit coupling. The free electrons' damping isn't calculated, but taken as 0.1 eV. The transitions between bands are smeared by 0.1 eV, and their lifetimes, which would smooth peaks and dips, are left out.", "A reflectance is a flat surface's at normal incidence, and the colour is that of its mirror reflection in daylight. They and ε are means over polarisations. The film is free-standing and has that mean ε, and the sunlight is AM1.5G. The sphere is far smaller than the wavelength, and a value for a range is a mean over photon energy.", "The lowest plasmon is taken as the first energy at which ε₁ rises through zero with an ε₂ under 2, or under 5 if that zero is sharp. The strongest peak of energy loss can lie far higher. Over 8 eV ε₁ often grazes zero, so the plasmon can be many eV wide, and another zero could have counted. Its energy hasn't been tested against measurement.", "The remaining notes are on the crystal's structure and ground state.", "r²SCAN puts grey tin, the reference for Sn, about 0.1 eV per atom too far below white tin, the metal (against the real difference in Mehl et al., arXiv:2010.07168). So a metal's formation energy can be about 0.1 eV too high for each Sn atom, as our fit to measured intermetallics also finds, with a wide scatter. That changes its energy above the hull only where elemental Sn is a competing phase."], "values": {"unscreened_plasma_energy_of_free_electrons_eV": 9.01, "least_unscreened_plasma_energy_over_polarisations_eV": 8.22, "polarisation_of_plasmon_and_onset": "across c", "lowest_plasmon_eV": 11.58, "interband_onset_eV": null, "reflectance_percent": {"450 nm": 91, "550 nm": 91, "633 nm": 91, "650 nm": 91}, "permittivity_at_633_nm": {"ε1": -43, "ε2": 14}, "interband_ε2": {"0.5 eV": 199, "0.75 eV": 116, "1 eV": 66, "1.25 eV": 44, "1.5 eV": 30, "2 eV": 13, "3 eV": 4.0, "5 eV": 1.0}, "plasmonic_quality_−ε1/ε2_at_633_nm": 3.0, "colour_CIELAB": {"L*": 97, "a*": 0, "b*": 0, "C*": 0}, "sunlight_absorbed_by_an_opaque_piece_percent": 9, "daylight_through_a_10_nm_film_percent": 14, "width_of_hyperbolic_range_eV": 0.0, "absorption_of_a_small_sphere_in_water_um2_per_um3": {"400 to 700 nm": 3.4, "700 to 1350 nm": 0.83}, "mean_interband_ε2_from_800_to_2500_nm": 82}, "structure": {"cell": {"a": 5.715, "c": 16.937}, "sites": [["In", "6c", 0, 0, 0.1721], ["In", "9d", 0.6682, 0, 0], ["Sn", "3b", 0, 0, 0.5]], "relaxed_in": "r²SCAN", "starting_structure": "a calculated one, made by putting other elements into a structure from the Materials Project or the Crystallography Open Database and relaxing it with the learned potential PET-OMat"}, "ground_state": {"method": "r²SCAN", "program": "dft", "energy_above_hull_meV_per_atom": 69, "magnetic_order": "none"}, "notes_on_the_results": {"notes": ["The free electrons' plasma energy is 9.01 eV (9.4 across c and 8.2 along c). The plasmon is given for light polarised across c, where the crystal conducts best. With the transitions between bands, the lowest plasmon lies at 11.58 eV, where that polarisation's ε₁ rises through zero and ε₂, with the free electrons' part, is 0.07.", "For light polarised across c, the ε₂ of the transitions between bands is already over 1 at 0.3 eV, the lowest energy that is looked at, so no onset is given. But it falls under 1 higher up. Counting only energies below 5 eV, it stays there longest from 4.75 eV, and that stretch lasts up to 18 eV, as far as is looked. A clear window, in which it stays under 1 just above the plasmon, is looked for only where the plasmon lies under 5 eV.", "At 633 nm, depending on the polarisation, it reflects 92% across c and 89% along c, a contrast of 3 points.", "The absorption of a small sphere of it in water has no strong, clear peak between 0.5 and 5 eV, but rises to 74 μm² per μm³ by 5 eV. The sphere's plasmon needs ε₁ near −3.5 and a small ε₂.", "The remaining notes are on the crystal's structure and ground state.", "Another structure of this formula, one from Alexandria in space group C2/m, lies 14 meV per atom below the crystal."]}, "run_times": {"this_property": ["r²SCAN single point with independent-particle optics (6 atoms, 432 k-points, 45 empty bands): 11 min on 4 vCPUs (AMD EPYC)."]}}